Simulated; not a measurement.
{"formula": "KCeP4O12", "space_group": "P2_1/c", "property": "electric field gradients and quadrupole couplings", "method": {"name": "r²SCAN+U (U = 1 eV on Ce)", "program": "dft", "known_error": "In our tests on 74 crystals, none a known magnet or with a U, 83 quadrupole couplings lay typically 10% from the measured ones, but small ones can be far off, and in four salts with nearly degenerate d orbitals Fe's Mössbauer splittings were mostly 1.6 to 3 times too large."}, "notes": ["The gradients are for atoms at rest. Vzz is the tensor's principal value of largest size. A coupling is the size of eQVzz/h, for the isotope's tabulated quadrupole moment Q (Stone, IAEA, INDC(NDS)-0833, 2021). A site's number counts its element's sites in the structure's order.", "Spin–orbit coupling is left out, which can move the gradients at and beside Ce. In our tests it moved some heavy elements' by next to nothing, and Bi's in Bi₂Se₃ by over half.", "The gradients are those of the magnetic state, whose order, uneven filling of the orbitals or slight distortion can give a site a gradient or an asymmetry that the structure's symmetry forbids. Where it makes a site's atoms differ, the largest is given. An NQR line leaves out the hyperfine field of that order, which would split it.", "The remaining notes are on the crystal's structure and ground state.", "In our tests on UO₂, CeO₂ and CeF₃, the gap in r²SCAN+U was about 1 to 3 eV too narrow (against the measured gaps in Chen and Kaltsoyannis, J. Phys. Chem. C 126, 11426, 2022; Lukens et al., Chemical Science, 2023; and Itoh et al., Journal of Luminescence, 2009).", "r²SCAN+U can choose the wrong magnetic order, or give one to a crystal that really has none."], "caution": "Some of these results are doubtful; see the notes after them.", "values": {"sites": {"K": {"Vzz_1e21_V_per_m2": 1.88, "asymmetry": 0.83, "Vzz_axis": "at 58° to its shortest bond (to O)", "isotope": "39K", "quadrupole_coupling_size_MHz": 2.75, "highest_NQR_line_MHz": 1.52}, "Ce": {"Vzz_1e21_V_per_m2": null}, "P1": {"Vzz_1e21_V_per_m2": -7.08, "asymmetry": 0.5}, "P2": {"Vzz_1e21_V_per_m2": -7.0, "asymmetry": 0.67}, "P3": {"Vzz_1e21_V_per_m2": -7.26, "asymmetry": 0.6}, "P4": {"Vzz_1e21_V_per_m2": -7.25, "asymmetry": 0.58}, "O1": {"Vzz_1e21_V_per_m2": 13.8, "asymmetry": 0.38, "isotope": "17O", "quadrupole_coupling_size_MHz": 8.57, "highest_NQR_line_MHz": 2.5}, "O2": {"Vzz_1e21_V_per_m2": 8.5, "asymmetry": 0.12, "isotope": "17O", "quadrupole_coupling_size_MHz": 5.26, "highest_NQR_line_MHz": 1.57}, "O3": {"Vzz_1e21_V_per_m2": 13.6, "asymmetry": 0.34, "isotope": "17O", "quadrupole_coupling_size_MHz": 8.4, "highest_NQR_line_MHz": 2.47}, "O4": {"Vzz_1e21_V_per_m2": 8.57, "asymmetry": 0.23, "isotope": "17O", "quadrupole_coupling_size_MHz": 5.3, "highest_NQR_line_MHz": 1.57}, "O5": {"Vzz_1e21_V_per_m2": 8.96, "asymmetry": 0.2, "isotope": "17O", "quadrupole_coupling_size_MHz": 5.55, "highest_NQR_line_MHz": 1.65}, "O6": {"Vzz_1e21_V_per_m2": 8.51, "asymmetry": 0.16, "isotope": "17O", "quadrupole_coupling_size_MHz": 5.27, "highest_NQR_line_MHz": 1.57}, "O7": {"Vzz_1e21_V_per_m2": 13.4, "asymmetry": 0.35, "isotope": "17O", "quadrupole_coupling_size_MHz": 8.32, "highest_NQR_line_MHz": 2.44}, "O8": {"Vzz_1e21_V_per_m2": 8.69, "asymmetry": 0.15, "isotope": "17O", "quadrupole_coupling_size_MHz": 5.38, "highest_NQR_line_MHz": 1.61}, "O9": {"Vzz_1e21_V_per_m2": 8.77, "asymmetry": 0.09, "isotope": "17O", "quadrupole_coupling_size_MHz": 5.43, "highest_NQR_line_MHz": 1.63}, "O10": {"Vzz_1e21_V_per_m2": 13.7, "asymmetry": 0.31, "isotope": "17O", "quadrupole_coupling_size_MHz": 8.46, "highest_NQR_line_MHz": 2.49}, "O11": {"Vzz_1e21_V_per_m2": 8.58, "asymmetry": 0.1, "isotope": "17O", "quadrupole_coupling_size_MHz": 5.31, "highest_NQR_line_MHz": 1.59}, "O12": {"Vzz_1e21_V_per_m2": 8.04, "asymmetry": 0.24, "isotope": "17O", "quadrupole_coupling_size_MHz": 4.98, "highest_NQR_line_MHz": 1.48}}}, "structure": {"cell": {"a": 7.434, "b": 13.29, "c": 12.606, "beta": 126.07}, "sites": [["K", "4e", 0.066, 0.2248, 0.0687], ["Ce", "4e", 0.4679, 0.217, 0.9769], ["P", "4e", 0.012, 0.5978, 0.2458], ["P", "4e", 0.1041, 0.6132, 0.7424], ["P", "4e", 0.3548, 0.6258, 0.1996], ["P", "4e", 0.4549, 0.0889, 0.701], ["O", "4e", 0.0709, 0.5152, 0.8012], ["O", "4e", 0.1045, 0.1398, 0.8874], ["O", "4e", 0.108, 0.6203, 0.1629], ["O", "4e", 0.1906, 0.6026, 0.39], ["O", "4e", 0.1896, 0.1617, 0.3075], ["O", "4e", 0.2039, 0.6899, 0.8485], ["O", "4e", 0.2783, 0.579, 0.7131], ["O", "4e", 0.3448, 0.7073, 0.1153], ["O", "4e", 0.3713, 0.156, 0.5863], ["O", "4e", 0.3755, 0.5225, 0.1429], ["O", "4e", 0.3915, 0.1116, 0.7908], ["O", "4e", 0.4761, 0.1319, 0.1558]], "relaxed_in": "r²SCAN+U (U = 1 eV on Ce)", "starting_structure": "a calculated one from the Materials Project"}, "ground_state": {"method": "r²SCAN+U", "program": "dft", "energy_above_hull_meV_per_atom": 0, "magnetic_order": "ferromagnetic", "kind_of_order_is_decided_in_this_method": false}, "notes_on_the_results": {"notes": ["In 10²¹ V/m², Vzz comes out as +8.03 (asymmetry 0.39) at Ce. That isn't given as a value, since the f shell may be partly filled, and this calculation can't be relied on for which of its orbitals are filled.", "Where the asymmetry is near 1, Vzz's sign and axis say little.", "The remaining notes are on the crystal's structure and ground state.", "The magnetic order is undecided, since the lowest states are too close to rank with confidence.", "The electrons with a U may settle in several states, and this is the lowest that a search found in this cell."]}, "run_times": {"this_property": ["r²SCAN+U single point with electric field gradients (72 atoms, 40 k-points, spin-polarised): 4.3 min on 16 vCPUs (AMD EPYC)."]}}